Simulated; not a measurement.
{"formula": "BiMn2Se4", "space_group": "Cmcm", "property": "magnetic ground state among collinear orders", "method": {"name": "r²SCAN", "program": "dft", "known_error": "On metals of V to Ni other than oxides and halides in our tests, it told rightly whether a magnet has a net moment or is an antiferromagnet in 82 of 96, made strong magnets' net moments 14% too large on average, and gave moments to 13 of 22 that have no magnetic order. Its competing phases and elements may have used any of our builds. Put on one zero, their energies agreed within 0.13 meV per atom in nine of ten, but about one magnetic run in fifty ended in another state."}, "notes": ["The moments are spins alone, and a site's is that within a sphere whose radius is about 0.4 of its atom's shortest bond.", "A label such as Se2 counts that element's sites, in the structure's order.", "The values with spin–orbit coupling rest on a further run, with no atom moved and the spins started along c. All the others leave it out.", "The polarisation is averaged over about 0.1 eV.", "Without a U, r²SCAN can turn an insulating sulfide or selenide with moments into a metal, as r²SCAN did GaV₄S₈ in our tests, though most such metals had no gap in HSE06 either.", "r²SCAN can give a metal moments that are too large, or that the real one lacks, and can choose the wrong order."], "caution": "Some of these results are doubtful; see the notes after them.", "structure": {"cell": {"a": 3.905, "b": 12.708, "c": 12.758}, "sites": [["Bi", "4c", 0, 0.1035, 0.25], ["Mn", "8f", 0, 0.366, 0.0618], ["Se", "4a", 0, 0, 0], ["Se", "4c", 0, 0.4404, 0.25], ["Se", "8f", 0, 0.271, 0.6126]], "relaxed_in": "r²SCAN", "starting_structure": "a calculated one from the Alexandria database"}, "values": {"magnetic_order": "ferromagnetic", "kind_of_order_is_decided_in_this_method": true, "net_moment_μB_per_formula_unit": 9.0, "magnetisation_T": 0.66, "site_moments_μB": {"Bi": 0.1, "Mn": 4.15, "Se2": -0.03, "Se3": -0.04}, "spin_polarisation_at_fermi_level_percent": 100, "whole_band_gap_of_the_insulating_spin_eV": 1.21, "with_spin_orbit": {"sizes_of_spin_moments_μB": {"Mn": 4.14}, "net_spin_moment_μB_per_formula_unit": 8.94}, "without_it_on_the_same_k_points": {"sizes_of_spin_moments_μB": {"Mn": 4.15}, "net_spin_moment_μB_per_formula_unit": 9.0}, "list_of_orders": [{"order": "parallel spins", "energy_meV_per_magnetic_atom": 0}, {"order": "spins opposed in all of the Mn–Mn pairs at 3.75 Å, half at 3.87 Å, none at 4.80 Å and none at 5.42 Å", "energy_meV_per_magnetic_atom": 20}, {"order": "spins opposed in none of the Mn–Mn pairs at 3.75 Å, all at 3.87 Å, none at 4.80 Å and none at 5.42 Å", "energy_meV_per_magnetic_atom": 24}, {"order": "spins opposed in none of the Mn–Mn pairs at 3.75 Å, none at 3.87 Å, all at 4.80 Å and none at 5.42 Å", "energy_meV_per_magnetic_atom": 37}, {"order": "spins opposed in all of the Mn–Mn pairs at 3.75 Å, none at 3.87 Å, none at 4.80 Å and all at 5.42 Å", "energy_meV_per_magnetic_atom": 58}]}, "ground_state": {"method": "r²SCAN", "program": "dft", "energy_above_hull_meV_per_atom": 52}, "notes_on_the_results": {"notes": ["By their coarse meshes of k-points, the list's energies can be several meV off.", "The pairs that Se bridges at over 140° are Mn–Se–Mn at 5.42 Å (180°).", "This is the lowest state found from 13 collinear starts. The list's distances and energies, per Mn, are from rougher runs with fewer k-points, on the structure relaxed from parallel spins. With the two compared states relaxed and with the full k-points, the best other state lies 18.8 meV per Mn higher. The list leaves out further states, from +63 up.", "It is a half-metal, with its gap in the minority spin."]}}